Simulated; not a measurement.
{"formula": "As4Te3", "space_group": "R-3m", "property": "relaxed structure and formation energy", "method": {"name": "r²SCAN+rVV10", "program": "dft", "known_error": "On layered crystals in our tests, it missed measured formation enthalpies by 0.08 eV per atom and volumes by 1.9% on average. Its competing phases and elements may have used any of our builds. Put on one zero, their energies agreed within 0.13 meV per atom in nine of ten, but about one magnetic run in fifty ended in another state."}, "notes": ["A learned potential took the relaxation's first steps, and DFT finished it. No distortion of lower symmetry was looked for, except any that an order of spins or orbitals brings, so the crystal may be unstable against one.", "The values with spin–orbit coupling rest on a further run, with no atom moved. All the others leave it out.", "The hull is built from a list of measured and predicted phases of these elements, in the same method. Most of those were relaxed by a learned potential and then loosely by DFT, which in a few left the potential's cell as it was.", "The states at the Fermi level are averaged over about 0.1 eV.", "A label such as As1 counts that element's sites, in the structure's order.", "The formation energy is relative to grey As and trigonal Te."], "structure": {"cell": {"a": 3.972, "c": 79.971}, "sites": [["As", "6c", 0, 0, 0.0282], ["As", "6c", 0, 0, 0.2538], ["As", "6c", 0, 0, 0.3203], ["As", "6c", 0, 0, 0.4599], ["Te", "6c", 0, 0, 0.1031], ["Te", "6c", 0, 0, 0.1866], ["Te", "6c", 0, 0, 0.3927]], "relaxed_in": "r²SCAN+rVV10", "before_relaxation": {"source": "a guess, made by putting other elements into another crystal's structure, and relaxing or resizing it with learned potentials", "space_group": "R-3m", "cell": {"a": 3.941, "c": 84.885}, "sites": [["As", "6c", 0, 0, 0.0271], ["As", "6c", 0, 0, 0.252], ["As", "6c", 0, 0, 0.3208], ["As", "6c", 0, 0, 0.4595], ["Te", "6c", 0, 0, 0.1039], ["Te", "6c", 0, 0, 0.1876], ["Te", "6c", 0, 0, 0.3952]]}}, "values": {"formation_energy_eV_per_atom": 0.037, "energy_above_hull_meV_per_atom": 42, "cohesive_energy_eV_per_atom": 2.78, "band_gap_eV": 0.0, "states_at_fermi_level_per_eV_per_atom": 0.05, "unenhanced_sommerfeld_coefficient_mJ_per_K2_per_mol_of_atoms": 0.13, "density_g_per_cm3": 6.22, "volume_Å3_per_atom": 26.01, "magnetic_order": "none", "formation_energy_with_spin_orbit_eV_per_atom": 0.04, "band_gap_with_spin_orbit_eV": 0.0, "states_at_fermi_level_with_spin_orbit_per_eV_per_atom": 0.05, "dimensions_of_bonding": 2, "is_polar": false, "nearest_neighbours_Å": {"As–As": 2.6, "As–Te": 2.8}, "neighbours": {"As1": "3 As at 2.60 Å", "As2 and As4": "6 Te at 2.80 to 2.97 Å", "As3": "6 As (3 at 2.60 and 3 at 3.10 Å)", "Te1": "6 As (3 at 2.96 and 3 at 2.97 Å)", "Te2 and Te3": "3 As at 2.80 to 2.81 Å"}, "lowest_mixture_of_other_formulas": [{"formula": "As2Te3", "space_group": "C2/m", "share_of_atoms": 0.714, "formation_energy_eV_per_atom": -0.007, "structure_is_from": "the Materials Project"}, {"formula": "As", "share_of_atoms": 0.286}], "energy_above_that_mixture_meV_per_atom": 42}, "notes_on_the_results": {"notes": ["Through its 6 As, Te1 shares edges with 12 Te, and corners with 6 Te (Te–As–Te 176°). Through their 3 As, Te2 and Te3 each share edges with 3 Te, and corners with 9 Te (Te–As–Te 90 to 176°).", "The strongest bonds, judged by their lengths, form layers, and the shortest contact between those is As–As at 3.10 Å.", "Another structure of this formula, one built by analogy with a form of Bi₄Te₃, in space group R-3m too but with its atoms arranged differently, lies 10 meV per atom above the crystal.", "No moments survive from a start with parallel spins.", "It has no gap, as the valence and conduction bands overlap, by at least 0.35 eV.", "With spin–orbit coupling it has no gap, as the valence and conduction bands overlap by at least 0.07 eV. Without it there is none, as they overlap by at least 0.35 eV. The two overlaps come from different k-points, so a change in them needn't all be the coupling's."]}, "run_times": {"relaxation_and_ground_state": ["The learned potential PET-MAD, first guess at the structure, which DFT may not use (14 atoms): 12 s on 4 vCPUs (Intel Xeon).", "r²SCAN+rVV10 single point, 2 runs (14 atoms): 18 s (100 k-points, light settings) and 19 s (49 k-points, spin-polarised) on 4 vCPUs (AMD EPYC).", "r²SCAN+rVV10 single point (14 atoms, 100 k-points, spin-polarised, light settings): 11 s on 16 vCPUs (AMD EPYC).", "r²SCAN+rVV10 relaxation, 3 runs (14 atoms): from 17 s (121 k-points, 7 steps) to 26 s (361 k-points, 6 steps) on 16 vCPUs (AMD EPYC), summing to 68 s.", "r²SCAN+rVV10 single point with band energies, 4 runs (14 atoms, 169 k-points): from 11 s (bands at 25 k-points) to 77 s (bands at 267 k-points) on 16 vCPUs, summing to 1.9 min.", "r²SCAN+rVV10 single point with density of states (14 atoms, 64 k-points, 512-point k-mesh for the density of states): 7 s on 16 vCPUs (AMD EPYC).", "r²SCAN+rVV10+SOC single point with density of states (14 atoms, 64 k-points, 512-point k-mesh for the density of states): 3.5 min on 16 vCPUs (AMD EPYC).", "r²SCAN+rVV10+SOC single point with band energies (14 atoms, 64 k-points, bands at 11 k-points): 21 s on 16 vCPUs (AMD EPYC).", "Together these used 2.0 vCPU-hours."]}}